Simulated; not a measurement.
{"formula": "Na2In2GeS6", "space_group": "Cc", "property": "relaxed structure and ground state", "method": {"name": "vdW-DF3-opt2", "program": "VASP 6.6.1", "in_general": "The crystal is relaxed with density functional theory in VASP, a plane-wave PAW code, using vdW-DF3-opt2, a nonlocal van der Waals functional, with spin. DFT starts from a learned potential's guess (PET-MAD or PET-OMat) where that lies near the starting structure, and from the starting structure too where the guess goes far. A few collinear magnetic orders are tried wherever a moment survives, and the relaxation keeps the starting symmetry unless such an order lowers it. All this is at 0 K, for perfectly ordered crystals, without zero-point energy, spin–orbit coupling or a Hubbard U. VASP gives the energies, forces and stresses, and our own optimiser moves the atoms and the cell, with the stress corrected for the finite cutoff."}, "structure": {"cell": {"a": 12.196, "b": 7.774, "c": 12.335, "beta": 109.17}, "sites": [["Na", "4a", 0, 0.0761, 0], ["Na", "4a", 0.2193, 0.302, 0.6694], ["In", "4a", 0.0388, 0.4182, 0.3133], ["In", "4a", 0.3523, 0.0647, 0.0071], ["Ge", "4a", 0.2918, 0.2254, 0.2535], ["S", "4a", 0.0193, 0.2754, 0.4842], ["S", "4a", 0.2126, 0.002, 0.809], ["S", "4a", 0.215, 0.2555, 0.0641], ["S", "4a", 0.2512, 0.4579, 0.3417], ["S", "4a", 0.4152, 0.1987, 0.6259], ["S", "4a", 0.4847, 0.2315, 0.3008]], "relaxed_in": "vdW-DF3-opt2", "starting_structure": "a measured one from the Crystallography Open Database", "before_relaxation": {"space_group": "Cc", "cell": {"a": 12.165, "b": 7.821, "c": 12.236, "beta": 108.66}, "sites": [["Na", "4a", 0, 0.0716, 0], ["Na", "4a", 0.2191, 0.316, 0.6571], ["In", "4a", 0.0347, 0.4207, 0.3075], ["In", "4a", 0.3517, 0.0651, 0.0025], ["Ge", "4a", 0.2895, 0.2224, 0.2519], ["S", "4a", 0.0154, 0.2778, 0.4767], ["S", "4a", 0.2127, 0.0024, 0.807], ["S", "4a", 0.2176, 0.2513, 0.0634], ["S", "4a", 0.2451, 0.4546, 0.3344], ["S", "4a", 0.4148, 0.1922, 0.6213], ["S", "4a", 0.4804, 0.2276, 0.3013]]}}, "values": {"volume_Å3_per_atom": 25.11, "density_g_per_cm3": 3.25, "formation_energy_eV_per_atom": -0.779, "band_gap_eV": 2.1, "least_direct_gap_eV": 2.1, "magnetic_order": "none"}, "measured": ["Measured at an unlisted temperature: a = 12.165 Å, b = 7.821 Å, c = 12.236 Å and β = 108.66° (Yohannan and Vidyasagar, Journal of Solid State Chemistry, 2016; COD 1561503). The relaxed volume is 0.1% larger. In the measured cell, the relaxed fractional coordinates put every atom within 0.16 Å of its measured place."], "notes_on_the_results": {"notes": ["Relaxed Na₂In₂GeS₆: space group Cc, 22 atoms in the primitive cell, 25.11 Å³ per atom, 3.25 g/cm³", "Neighbours: Na1 has 5 S at 2.76 to 3.03 Å [distorted NaS₅ trigonal bipyramid]. Na2 has 4 S at 2.74 to 2.92 Å [NaS₄, with angles of 94 to 124°]. In1 and In2 have 4 S at 2.46 to 2.53 Å [InS₄ tetrahedron, angles 95 to 117°]. Ge has 4 S (3 at 2.23 and 1 at 2.25 Å) [GeS₄ tetrahedron, angles 104 to 118°]. S1 and S5 have 2 In at 2.46 to 2.49 Å and 2 Na at 2.74 to 2.76 Å. S2, S3 and S6 have 1 Ge at 2.23 Å, 1 In at 2.50 to 2.53 Å (Ge–S–In 98 to 103°) and 1 Na at 2.83 to 2.92 Å. S4 has 1 Ge at 2.25 Å, 1 In at 2.52 Å and 2 Na at 2.76 and 3.03 Å. The shortest In–Ge distance is 3.58 Å, Na–Ge 3.61 Å, In–In 3.80 Å and Na–In 3.91 Å.", "DFT ends in this structure both from the starting structure and from a learned potential's guess.", "Formation energy: −0.779 eV per atom, from bcc Na (space group Im-3m), tetragonal In (space group I4/mmm), Ge (space group Fd-3m) and orthorhombic S₈ (space group Fddd).", "Magnetism: no moments survive from a start with parallel spins.", "Band gap (vdW-DF3-opt2): 2.10 eV, direct, at Γ."]}, "run_times": {"this_calculation": ["The learned potential PET-MAD, first guess at the structure, which DFT may not use (22 atoms): 15 s on 4 vCPUs (AMD EPYC).", "VASP, vdW-DF3-opt2 single point, 3 runs (22 atoms): from 97 s (15 k-points, spin-polarised, light settings) to 3.0 min (48 k-points) on 32 vCPUs, summing to 7.4 min.", "The learned potential PET-OMat, finite-difference Hessian to precondition DFT's relaxation, 2 runs (22 atoms): 9 to 12 s each on 4 vCPUs (AMD EPYC).", "VASP, vdW-DF3-opt2 relaxation, 2 runs (22 atoms): 3.9 min (15 k-points, 4 steps) and 4.6 min (9 k-points, 5 steps) on 32 vCPUs (AMD EPYC).", "VASP, vdW-DF3-opt2 single point with band energies (22 atoms, 24 k-points, bands at 59 k-points): 7.4 min on 32 vCPUs (AMD EPYC).", "Together these used 12 vCPU-hours."]}}